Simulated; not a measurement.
{"defect": "a dangling bond on O, backed by two Hf", "passivant": "Cl in place of the O", "place": "1.2 Å into the amorphous HfO₂ from interface 1, monolayer MoS₂ under amorphous HfO₂", "stack": "amorphous HfO₂ on monolayer MoS₂", "series": ["one dangling bond's passivants (at H192, a dangling bond on O, backed by two Hf) in a stack of amorphous HfO₂ on monolayer MoS₂, by the passivant", "Cl in place of the O on the dangling bonds in a stack of amorphous HfO₂ on monolayer MoS₂"], "model": "The clean cell has 198 atoms and is 12.7 × 11.0 Å in the plane. It repeats 6 Å of monolayer MoS₂ and 13 Å of amorphous HfO₂, with no vacuum. The periodic stack alternates unstrained monolayer MoS₂ with amorphous HfO₂, whose outermost O atoms are 11 Å apart, across van der Waals gaps. One S atom has a weak bond of 2.9 Å to an exposed Hf. The oxide's faces have 2.9 hydroxyl groups per nm². The oxide was melted and quenched alone, between flat walls, on the learned potential NEP89, and then annealed on the learned potential PET-MAD, while a restraint kept the film from polarising along the normal. This one was chosen from 8 that r²SCAN+rVV10 relaxed, by their energies, gaps, built-in fields and odd coordinations. r²SCAN+rVV10 aged it by keeping whichever of 252 local disturbances lowered it without ordering the glass further, and relaxed its atoms and its period. It is one model of many possible local structures.", "method": "Plane-wave PAW DFT in our DFT code, with waves that fade out about a cutoff of 510 eV and end at 561, the one k-point (¼, ¼, ¼) and 0.01 eV of Gaussian smearing. The meta-GGA r²SCAN and the screened hybrid HSE06 each relaxed all the atoms, at a fixed lattice. In this stack r²SCAN has rVV10 and HSE06 has D3(BJ), and the others have no dispersion. In the model that corrects for periodic images, the sheet has its bulk crystal's permittivities over one layer's spacing, and a further 0.6 Å of vacuum, with smoothed edges, parts it from the insulator on each side. That width was fitted to the far atoms' potentials in 58 charged states of such stacks with glasses, and in five with h-BN. The learned potential PET-MAD, which knows no charge, relaxed 9 starts of the bare defect and 12 with the passivant, and proposed their forms. Rough neutral single points, and then the relaxed states' orbitals, suggested which charges could be stable with the Fermi level between about -0.8 and 3.7 eV on HSE06's scale below. No charge past ±4 was tried, nor past ±2 in a cell that differs from the clean one only by an O atom or an added H. r²SCAN relaxed the likeliest forms, and any that were built by rule, with the charge +3, +2, +1, 0 or −1 when bare and +2, +1 or 0 with the passivant. HSE06 relaxed the lowest of them, and further starts. Each charge's lowest state was then solved again with a free spin and a search for lower electronic states. A charge counts only if it stays at the defect, and its periodic images are removed by this study's own solution of Komsa and Pasquarello's model for layered dielectrics. The single points are only of the charges that HSE06 holds. So small a cell can't show a shallow level. A layer's band edges are calculated apart, in the same functional on a k-mesh, and lined up by the potential at its inner atoms. They are the bulk material's, and lack a thin layer's confinement, though a monolayer's are those of the lone sheet. A crystal's have r²SCAN's shift from spin–orbit coupling, which nothing else has, and a glass's lie in the tails of its bands. No energy has vibrations or temperature.", "known_errors": "Against 10 measured activation energies of H₂'s reaction with dangling bonds and of the H's loss, with zero-point terms, HSE06 was 0.35 eV off on average (16% of their size). That missed our marks, but beat predicting no change between like cases. The others' mean misses were: HISS 0.36 eV (17%), r²SCAN 0.39 eV (18%). At the Si and Ge of a channel, its barriers counted from H₂ in the gas were on average 0.33 eV too low (21%), and its energies to free an H atom 0.48 eV too high (18%). Some of the measured barriers count from H₂ dissolved in the oxide, which could move that first error by 0.1 eV (6%) either way. Those are all in Si, SiGe, SiC or SiO₂, and no other material's, passivant's or step's energy was checked. r²SCAN's anharmonic X–H stretches were on average 2.6% from 12 measured ones, some of them on free surfaces. That failed our check, as it did no better between like cases than predicting no change. Against 10 measured levels of dangling bonds at Si and SiC under SiO₂, HSE06 was 0.58 eV off on average (28% of the gap). That failed our check, as it did no better between like cases than predicting no change. On Si its +1/0 levels were on average 0.31 eV too low (28%), and its 0/−1 levels 0.13 eV too high (12%). On SiC those of a C adatom over a second-layer C, which may not be the measured centre, were 2.01 eV too high (62%). Against 46 measured levels of main-group defects in bulk crystals, placed in the middle of such stacks' channels, HSE06 gave a value for 43, and was 0.13 eV off on average (7% of the gap). That missed our marks, but beat predicting no change between like cases. Against 24 measured levels of transition metals placed likewise, HSE06 was 0.18 eV off on average (13% of the gap). That passed our check. Against 9 measured levels in insulators, which are less surely assigned, HSE06 gave a value for 7, and was 0.54 eV off on average (8% of the insulator's calculated gap), mostly too low. That missed our marks, but beat predicting no change between like cases. Against 36 measured valence offsets at insulators, HSE06 was 0.73 eV off on average (36% of their size), mostly too low. That missed our marks, but beat predicting no change between like cases. HSE06's isotropic hyperfine couplings were a median of 22% from 9 measured ones. That missed our marks, but beat predicting no change between like cases. A 4×4 k-mesh moved r²SCAN's formation energies of seven defects by up to 0.03 eV (about 1%) in a stack on Si that is 12 Å wide, and a Si vacancy's by 0.18 eV (about 5%) in one of 11 Å. The search for forms had one round unless the method says two, and it can miss a lower one, above all in a glass. After one round, a harder search put some charge over 0.1 eV lower in r²SCAN in 18 of 70 random defects, by 0.55 eV on average (19% of those formation energies) and up to 1.3. After two, a third round did so in 8 of 50 others, by 0.47 eV on average (23% of those formation energies) and up to 1.0. A state with fewer than two unpaired electrons had our DFT code's light search for lower electronic states, and its standard one lowered none of 180 such states. In 139 defects, VASP's r²SCAN levels on the same structures differed by 0.02 eV on average (0.8% of the first layer's HSE06 gap). In 73 cases drawn at random, a wider search from another seed found a passivated form over 0.1 eV lower in r²SCAN for 21, by up to 3.44 eV (74% of its binding energy). In 69 cases, VASP's r²SCAN binding energy on the same structures differed by 0.03 eV on average (0.5%).", "notes": ["Bare: The defect may have further levels in its own layer's wider gap, since a charge whose orbital lies in the bands of monolayer MoS₂ can't be kept on it here.", "With the passivant: Other charges were tried only in r²SCAN, which gave none that HSE06 took up. This cell can't show a shallow level.", "With the passivant: The defect may have further levels in its own layer's wider gap, since a charge whose orbital lies in the bands of monolayer MoS₂ can't be kept on it here."], "conventions": "Edges, levels and orbitals count from each functional's own valence edge of monolayer MoS₂, where that layer comes nearest to the bare defect. A built-in field makes that edge vary with depth, which moves any energy that changes the charge. A binding energy is what it takes to remove the passivant, and a reaction energy is negative where passivation gives energy off. An energy at an edge or at mid-gap has the Fermi level there in monolayer MoS₂, and each defect in its lowest held charge. Atoms keep their numbers in the clean stack, added ones follow those, and z runs across the layers. Each near atom is at its periodic image nearest the defect, so a bond may cross the cell's edge. An IAO charge is an atom's charge in our DFT code's intrinsic atomic orbitals.", "band_edges_eV": {"HSE06": {"monolayer MoS₂": {"valence": 0.0, "conduction": 2.12}, "amorphous HfO₂": {"valence": -0.83, "conduction": 4.73}}, "HISS": {"monolayer MoS₂": {"valence": 0.0, "conduction": 2.14}, "amorphous HfO₂": {"valence": -1.26, "conduction": 5.1}}, "TASK": {"monolayer MoS₂": {"valence": 0.0, "conduction": 1.76}, "amorphous HfO₂": {"valence": -0.37, "conduction": 4.95}}, "r²SCAN": {"monolayer MoS₂": {"valence": 0.0, "conduction": 1.73}, "amorphous HfO₂": {"valence": -0.42, "conduction": 3.99}}}, "reaction_energy_at_mid-gap_eV": {"exchanging atoms with Cl₂ molecules and O₂ molecules": {"HSE06": -0.54, "HISS": -0.27, "r²SCAN": -0.12}}, "effect on the gap of monolayer MoS₂": {"bare, it has a deep level in the gap; with the passivant, it is neutral across the gap": ["HSE06", "HISS", "r²SCAN"]}, "lowest_held_charges_as_the_Fermi_level_rises_through_that_gap": {"bare": {"HSE06": ["0", "−1"], "HISS": ["0", "−1"], "TASK": ["0", "−1"], "r²SCAN": ["0", "−1"]}, "passivated": {"HSE06": ["0"], "HISS": ["0"], "r²SCAN": ["0"]}}, "charge_transition_levels_eV": {"bare": {"0/−1": {"HSE06": 0.43, "HISS": 0.61, "TASK": 0.15, "r²SCAN": 0.14}}, "passivated": "No deep level was found."}, "agreement_of_the_functionals": {"all_give_the_reaction_with_the_elements_one_sign": true, "all_give_one_effect_on_the_gap": true}, "bare_at_mid-gap_in_HSE06": [{"charge": "−1", "net_spin_moment_mu_B": 0, "atoms": [{"atom": "O137", "bonds_angstrom": {"Hf70": 1.972, "Hf60": 1.983}, "bond_angles_degrees": [102.1], "iao_charge": -0.78, "iao_charge_in_the_clean_stack": -0.79}], "largest_move_of_a_host_atom_angstrom": {"within 5 Å": 0.18, "beyond": 0.06}, "localised_orbitals": [{"eV": -0.62, "spin": "both", "filling": 1.0, "share_on_the_near_atoms": 0.58, "largest_shares": {"O137": 0.35, "O127": 0.11}}], "included_correction_for_periodic_images_eV": 0.06}], "passivated_in_HSE06": [{"charge": "0", "net_spin_moment_mu_B": 0, "atoms": [{"atom": "Cl199", "bonds_angstrom": {"Hf70": 2.504, "Hf60": 2.712}, "bond_angles_degrees": [81.0], "iao_charge": -0.35}], "new_bonds_angstrom": {"Hf60–Cl199": 2.71, "Hf70–Cl199": 2.5}, "largest_move_of_a_host_atom_angstrom": {"within 5 Å": 0.44, "beyond": 0.42}, "included_correction_for_periodic_images_eV": -0.01, "near_atoms_angstrom": {"Cl199": [0.0, 0.0, 0.0], "Hf70": [1.99, 1.39, 0.62], "Hf60": [0.32, -0.83, 2.56], "O170": [-1.2, -1.91, 1.65], "O157": [-1.27, 0.79, 2.38], "S46": [0.86, -1.1, -2.51], "O127": [3.04, -0.2, 0.33], "S18": [-0.79, 1.71, -2.44], "O126": [1.65, 0.84, 2.48], "O155": [0.21, 2.99, 1.01], "Hf73": [-2.79, -0.66, 1.94], "S39": [-2.35, -1.06, -2.39], "H191": [0.26, 3.58, 0.24], "O161": [1.94, -2.01, 2.5], "S30": [2.35, 1.66, -2.42], "Hf53": [-2.19, 2.72, 1.75], "O124": [-3.59, 1.21, 1.35]}}], "charges_tried_and_not_held_with_the_passivant": {"r²SCAN": {"+2": "a hole lay in the stack's own filled states, wholly or in part", "+1": "a hole lay in the stack's own filled states, wholly or in part"}}, "run_times": ["r²SCAN relaxation in our DFT code, 7 runs (197 to 198 atoms): 98 to 399 s each on 16 vCPUs (AMD EPYC).", "search of the defect's forms with the learned potential PET-MAD, 2 runs (197 atoms): 136 to 148 s each on 16 vCPUs (AMD EPYC).", "r²SCAN single point with a search for lower states in our DFT code, 3 runs (197 to 198 atoms): 243 to 570 s each on 16 vCPUs (AMD EPYC).", "r²SCAN rough single points on the proposed forms in our DFT code, 3 runs (197 atoms): 73 to 140 s each on 16 vCPUs (AMD EPYC).", "HSE06 relaxation in our DFT code (198 atoms): 648 s on 16 vCPUs (AMD EPYC).", "HSE06 single point with a search for lower states in our DFT code, 3 runs (197 to 198 atoms): 53 to 58 s each on one H200.", "HSE06 relaxation in our DFT code, 3 runs (197 atoms): 24 to 41 s each on one H200.", "HISS single point with a search for lower states in our DFT code, 2 runs (197 atoms): 98 to 116 s each on one H200.", "HISS single point with a search for lower states in our DFT code, 2 runs (197 to 198 atoms): 92 to 110 s each on one H100.", "TASK single point with a search for lower states in our DFT code, 3 runs (197 to 198 atoms): 240 to 501 s each on 16 vCPUs (AMD EPYC).", "r²SCAN relaxation in our DFT code, 6 runs (197 to 198 atoms): 14 to 37 s each on one H100.", "r²SCAN single point with a search for lower states in our DFT code (197 atoms): 25 s on one H100.", "HSE06 relaxation in our DFT code (197 atoms): 32 s on one H100.", "HSE06 single point with a search for lower states in our DFT code (197 atoms): 56 s on one H100."]}